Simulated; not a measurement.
{"material": "I4/m Ti₅Te₄(110) on Pmmn RuB₂(001)", "family": "joints between two conductors", "design": {"substrate": "RuB2", "film": "Ti5Te4", "fit": 1}, "method": "One abrupt interface between two stoichiometric slabs in vacuum, at 0 K, with the film strained to the substrate. Indices are on the axes of each space group's standard setting. Each crystal was relaxed beforehand in r²SCAN+rVV10 in VASP. The learned potential PET-MAD ranked its faces and endings, and with D3 chose the arrangement, and but for magnetic metals and some other magnets set the film's thinning and inner displacements and each slab's far face, which DFT holds as they are. r²SCAN+rVV10 in our DFT code (PAW, 480 eV, dipole correction) relaxed up to 6 Å on each side of the interface, and the same atoms of each slab alone, for up to three pairs of endings. The values are those of the pair with the highest work of separation less the cost of its two cuts, which is the potential's less what the bare slabs gain in DFT.", "check_against_measurements": {"summary": "The works were compared with published values for 30 pairs. The 6 pairs of solid elements, whose values rest on estimated surface energies, were 0.27 J/m² off (root mean square), but the 24 of a metal on a carbide, nitride or boride, mostly measured as liquid drops and then raised by 28% (the median by which the solid metals' calculated surface energies exceed their liquids' measured surface tensions), were 1.3 J/m² too high on average, and their differences hardly beat predicting none (1.15 against 1.26 J/m²). The work functions of 41 faces, nearly all of elements, were 0.31 eV off, and 0.11 eV too low on average. Works between other compounds, and the distance, are unchecked. About a fifth of the library was added after this comparison: most of its magnets, ordered alloys and semimetals, every crystal of over 24 atoms, and those with Pr, Nd or a noble gas.", "properties": {"work of separation": {"bar": "missed, with an error in a change of 1.18 J/m², against a bar of 0.45 and 1.44 for predicting no change", "least_change_taken_as_resolved": "1.45 J/m²"}, "contact potential": {"bar": "missed, with an error in a change of 0.41 eV, against a bar of 0.30 and 0.82 for predicting no change", "least_change_taken_as_resolved": "0.45 eV"}}}, "warnings": ["Nothing tests how far the two crystals would react in time, or whether this interface could be grown. Other faces, endings or oxygen contents can give very different values."], "substrate": {"formula": "RuB2", "space_group": "Pmmn", "lattice_lengths_A": [2.861, 4.645, 4.038], "face": "(001)", "cells_in_the_ending": 1, "outer_planes_before_relaxing": "Ru, B₂ at 0.8 Å, B₂ at 2.0 Å, Ru at 2.8 Å", "on_the_relaxed_bare_face": "each element's outermost atom lies at a depth of 0.0 Å for Ru and 0.7 Å for B", "bare_work_function_eV": 3.59}, "film": {"formula": "Ti5Te4", "space_group": "I4/m", "lattice_lengths_A": [10.152, 10.152, 3.738], "face": "(110)", "cells_in_the_ending": 1, "outer_planes_before_relaxing": "TiTe, Te at 0.8 Å, Ti at 2.0 Å, Ti at 2.4 Å", "on_the_relaxed_bare_face": "each element's outermost atom lies at a depth of 0.0 Å for Te and 0.6 Å for Ti", "note": "The lattice lengths are the unstrained crystal's, and the bare levels the strained film's.", "bare_work_function_eV": 3.78}, "fit": "2 cells of Ti₅Te₄(110) on 4 of RuB₂(001), with [001] along [210], in 53.2 Å² and 108 atoms; the film is strained by +2.0% and −2.9% in the plane and +0.5% along its normal", "values": {"work_of_separation_J_per_m2": 2.08, "shortest_distance_across_A": 2.3, "contact_potential_eV": 0.2}, "standard_errors": {}, "definitions": {"work_of_separation_J_per_m2": "The energy to part the interface into two relaxed slabs, with the film still strained.", "shortest_distance_across_A": "The shortest distance between an atom of the substrate and one of the film.", "contact_potential_eV": "The film's work function less the substrate's, on the bare faces that join."}, "search": ["the learned potential PET-MAD, with D3's dispersion, relaxed 32 placings, and has a work of separation of 2.38 J/m² for this one", "RuB₂ ends, before relaxing and in one cell of its face, in Ru, B₂ at 0.8 Å, B₂ at 2.0 Å, Ru at 2.8 Å", "Ti₅Te₄ ends, before relaxing and in one cell of its face, in TiTe, Te at 0.8 Å, Ti at 2.0 Å, Ti at 2.4 Å"], "other_endings": [], "bonding": "shortest distance across 2.30 Å (Ti–B, the film's atom first); contacts within 1.17 times their covalent radii and 0.7 Å of both atoms' shortest: Ti–B 3.8 per nm² at 2.30–2.36 Å, Ti–Ru 5.6 per nm² at 2.62–2.95 Å, Te–Ru 11.3 per nm² at 2.70–3.27 Å", "structure": {"cell_A": [[5.722, 4.645, 0.0], [-5.722, 4.645, 0.0], [0.0, 0.0, 38.4]], "symbols": "Ru B B B B Ru Ru B B B B Ru Ru B B B B Ru Ru B B B B Ru Ru B B B B Ru Ru B B B B Ru Ru B B B B Ru Ru B B B B Ru Ru B B B B Ru Ru B B B B Ru Ru B B B B Ru Ru B B B B Ru Te Ti Te Ti Ti Ti Te Ti Te Te Ti Te Ti Ti Ti Te Ti Te Te Ti Te Ti Ti Ti Te Ti Te Te Ti Te Ti Ti Ti Te Ti Te", "substrate_atoms": 72, "positions_from_the_learned_potential_A": [[-1.43, 6.97, 6.87], [-2.86, 5.49, 7.54], [2.86, 3.8, 7.53], [-1.43, 6.03, 8.69], [-1.43, 7.9, 8.69], [-2.86, 4.65, 9.57], [-1.43, 6.97, 10.75], [-2.86, 5.55, 11.61], [2.86, 3.74, 11.61], [-1.43, 6.06, 12.72], [-1.43, 7.87, 12.72], [-2.86, 4.64, 13.57], [-1.44, 6.98, 14.78], [-2.87, 5.57, 15.63], [2.86, 3.71, 15.66], [-1.45, 6.11, 16.8], [-1.43, 7.84, 16.85], [-2.85, 4.63, 17.52], [1.43, 2.32, 6.87], [-0.0, 0.85, 7.54], [-0.0, 3.8, 7.53], [1.43, 1.39, 8.69], [1.43, 3.26, 8.69], [0.0, 0.0, 9.57], [1.43, 2.32, 10.75], [-0.0, 0.91, 11.61], [-0.0, 3.74, 11.61], [1.43, 1.42, 12.72], [1.43, 3.23, 12.72], [-5.72, 4.64, 13.58], [1.43, 2.32, 14.75], [0.0, 0.93, 15.66], [-0.0, 3.71, 15.64], [1.43, 1.47, 16.8], [1.43, 3.17, 16.79], [-0.01, 9.26, 17.57], [1.43, 6.97, 6.87], [-0.0, 5.49, 7.54], [-0.0, 8.44, 7.53], [1.43, 6.03, 8.69], [1.43, 7.9, 8.69], [0.0, 4.65, 9.57], [1.43, 6.97, 10.75], [-0.0, 5.55, 11.61], [-0.0, 8.38, 11.61], [1.43, 6.06, 12.72], [1.43, 7.87, 12.72], [-0.0, 4.64, 13.57], [1.42, 6.98, 14.74], [-0.01, 5.57, 15.63], [-0.0, 8.37, 15.66], [1.43, 6.09, 16.71], [1.43, 7.8, 16.79], [-0.03, 4.66, 17.52], [-1.43, 2.32, 6.87], [2.86, 5.49, 7.54], [-2.86, 3.8, 7.53], [-1.43, 1.39, 8.69], [-1.43, 3.26, 8.69], [2.86, 4.65, 9.57], [-1.43, 2.32, 10.75], [2.86, 5.55, 11.61], [-2.86, 3.74, 11.61], [-1.43, 1.42, 12.72], [-1.43, 3.23, 12.72], [2.86, 4.64, 13.58], [-1.44, 2.31, 14.74], [2.86, 5.57, 15.65], [-2.88, 3.71, 15.63], [-1.42, 1.47, 16.79], [-1.44, 3.17, 16.74], [2.86, 4.65, 17.53], [-2.01, 7.51, 31.53], [0.64, 7.11, 31.0], [0.45, 4.35, 30.74], [1.84, 2.27, 29.56], [-3.91, 3.96, 29.03], [1.78, 5.64, 28.66], [3.18, 3.56, 27.48], [-2.74, 5.45, 26.86], [-0.05, 4.99, 26.66], [-3.44, 6.35, 24.33], [-0.74, 5.9, 24.13], [1.91, 5.48, 23.58], [3.32, 3.41, 22.34], [0.38, 7.4, 21.93], [0.44, 4.38, 21.55], [1.87, 2.33, 20.26], [-1.36, 6.84, 18.98], [1.31, 6.07, 19.55], [-4.87, 5.18, 31.53], [-2.22, 4.78, 31.0], [-2.41, 2.03, 30.74], [4.7, 4.59, 29.56], [-1.05, 6.28, 29.03], [-1.08, 3.32, 28.66], [0.32, 1.23, 27.48], [0.12, 7.77, 26.86], [-2.91, 2.67, 26.66], [-0.58, 8.68, 24.33], [-3.6, 3.58, 24.13], [-0.96, 3.13, 23.55], [0.48, 1.04, 22.32], [-2.41, 5.1, 21.97], [-2.51, 2.08, 21.53], [4.64, 4.72, 20.2], [-4.18, 4.17, 19.76], [-1.49, 3.75, 19.68]], "relaxed_positions_A": [[-1.43, 6.97, 6.87], [-2.86, 5.49, 7.54], [2.86, 3.8, 7.53], [-1.43, 6.03, 8.69], [-1.43, 7.9, 8.69], [-2.86, 4.65, 9.57], [-1.43, 6.97, 10.75], [-2.86, 5.55, 11.61], [2.86, 3.74, 11.61], [-1.43, 6.06, 12.72], [-1.43, 7.87, 12.72], [-2.86, 4.65, 13.56], [-1.43, 6.98, 14.78], [-2.88, 5.58, 15.63], [2.86, 3.72, 15.66], [-1.44, 6.12, 16.8], [-1.43, 7.84, 16.84], [-2.84, 4.66, 17.54], [1.43, 2.32, 6.87], [-0.0, 0.85, 7.54], [-0.0, 3.8, 7.53], [1.43, 1.39, 8.69], [1.43, 3.26, 8.69], [0.0, 0.0, 9.57], [1.43, 2.32, 10.75], [0.0, 0.91, 11.61], [0.0, 3.74, 11.61], [1.43, 1.42, 12.72], [1.43, 3.23, 12.72], [-5.72, 4.64, 13.57], [1.44, 2.33, 14.77], [0.01, 0.93, 15.66], [0.0, 3.71, 15.64], [1.43, 1.48, 16.81], [1.43, 3.19, 16.8], [-0.01, 9.28, 17.58], [1.43, 6.97, 6.87], [-0.0, 5.49, 7.54], [-0.0, 8.44, 7.53], [1.43, 6.03, 8.69], [1.43, 7.9, 8.69], [0.0, 4.65, 9.57], [1.43, 6.97, 10.75], [0.0, 5.55, 11.61], [0.0, 8.38, 11.61], [1.43, 6.06, 12.72], [1.43, 7.87, 12.72], [-0.0, 4.65, 13.57], [1.43, 6.99, 14.75], [0.01, 5.57, 15.64], [0.02, 8.37, 15.67], [1.45, 6.09, 16.71], [1.45, 7.78, 16.84], [-0.02, 4.67, 17.54], [-1.43, 2.32, 6.87], [2.86, 5.49, 7.54], [-2.86, 3.8, 7.53], [-1.43, 1.39, 8.69], [-1.43, 3.26, 8.69], [2.86, 4.65, 9.57], [-1.43, 2.32, 10.75], [2.86, 5.55, 11.61], [-2.86, 3.74, 11.61], [-1.43, 1.42, 12.72], [-1.43, 3.23, 12.72], [2.86, 4.64, 13.57], [-1.42, 2.32, 14.74], [2.87, 5.57, 15.64], [-2.87, 3.72, 15.64], [-1.42, 1.47, 16.79], [-1.44, 3.17, 16.75], [2.87, 4.65, 17.53], [-2.02, 7.42, 31.61], [0.63, 7.02, 31.08], [0.45, 4.26, 30.81], [1.84, 2.18, 29.63], [-3.91, 3.88, 29.11], [1.77, 5.56, 28.73], [3.18, 3.47, 27.56], [-2.75, 5.36, 26.93], [-0.05, 4.91, 26.74], [-3.44, 6.27, 24.4], [-0.75, 5.81, 24.21], [1.9, 5.4, 23.59], [3.34, 3.31, 22.41], [0.36, 7.34, 21.98], [0.38, 4.32, 21.58], [1.88, 2.27, 20.34], [-1.36, 6.86, 18.98], [1.26, 6.04, 19.62], [-4.88, 5.1, 31.61], [-2.23, 4.7, 31.08], [-2.41, 1.94, 30.81], [4.7, 4.51, 29.63], [-1.05, 6.2, 29.11], [-1.09, 3.23, 28.73], [0.32, 1.15, 27.56], [0.11, 7.69, 26.93], [-2.91, 2.59, 26.74], [-0.58, 8.59, 24.4], [-3.61, 3.49, 24.21], [-0.96, 3.06, 23.6], [0.49, 0.97, 22.39], [-2.41, 5.03, 22.01], [-2.49, 2.01, 21.56], [4.64, 4.66, 20.28], [-4.2, 4.16, 19.72], [-1.51, 3.72, 19.69]], "largest_force_eV_per_A": 0.023}, "run_times": ["structure search with the learned potential PET-MAD and D3 (108 atoms): 126 s on 16 vCPUs (Intel Xeon).", "r²SCAN+rVV10 relaxation of a slab in our DFT code, 3 runs (36 to 108 atoms): 20 to 133 s each on 16 vCPUs (AMD EPYC, Intel Xeon).", "r²SCAN+rVV10 single point of a slab in our DFT code, 3 runs (36 to 108 atoms): 61 to 202 s each on 16 vCPUs (AMD EPYC, Intel Xeon)."]}